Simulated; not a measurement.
{"formula": "EuNi2SiP", "space_group": "I4mm", "property": "orbital make-up of the electronic states", "method": {"name": "r²SCAN, with Löwdin's projections of the states", "program": "our DFT code", "known_error": "In our tests on 61 crystals, our DFT code and VASP agreed within 0.05 eV on a centre and 1 point on a share nine times in ten, but another choice of orbitals often changes a share by 10 to 60% of itself, and typically moves a centre by 0.1 eV, or by 0.3 for an early metal's d and 0.7 for a metal's p."}, "notes": ["Our DFT code projects the states on free atoms' orbitals, made orthogonal by Löwdin's method, and our own script averages over energy, so counts and shares are approximate.", "A shell's centre is the mean energy of the middle 80% of its filled states, over all its element's atoms, and its marks are the means around their 10% and 90% points. Its count includes its share of the bonds, so a formally empty shell has one too.", "Energies are from the Fermi level, and states are counted down to −12 eV, or −17 for Eu 5d, Si 3p and P 3p. A shell may have gaps between its marks, so its centre is a mean and needn't be a level. Weight in a distant band can pull a mark far out, and the centre too.", "Densities of states are of both spins, and are converged to about 5%, except beside narrow peaks and in dips. Those at the Fermi level are averaged over about 0.1 eV, so beside a steep edge they take in its tail.", "The rest of the states lies in shells that aren't named, such as most elements' outer s, or in no orbital, as between the atoms. Most metals' empty p shells aren't projected on, so their neighbours' counts and shares take in part of that weight.", "The d shell of Eu is wide enough to take in part of the neighbours' states, so its weight in the filled states and at the Fermi level can be too high.", "These states are calculated without spin–orbit coupling, which would split Eu 4f.", "The remaining notes are on the crystal's structure and ground state.", "r²SCAN puts Eu's filled 4f levels too high, which narrows the gap of a compound of divalent Eu or closes it, and its volume can be 5% too small. It also binds trivalent Eu too weakly, by about 0.6 eV for each Eu atom beyond its usual error, in our test against measurement.", "r²SCAN can choose the wrong magnetic order in a metal."], "values": {"filled_shells": {"Eu 5d": {"electrons_per_atom": 2.2, "centre_eV": null, "lower_mark_eV": null, "upper_mark_eV": -0.4}, "Eu 4f": {"electrons_per_atom": 6.7, "centre_eV": -0.45, "lower_mark_eV": -0.7, "upper_mark_eV": -0.2}, "Ni 3d": {"electrons_per_atom": 8.9, "centre_eV": -2.21, "lower_mark_eV": -3.9, "upper_mark_eV": -0.7}, "Si 3p": {"electrons_per_atom": 2.8, "centre_eV": -3.62, "lower_mark_eV": -6.4, "upper_mark_eV": -1.0}, "P 3p": {"electrons_per_atom": 3.7, "centre_eV": -4.4, "lower_mark_eV": -6.6, "upper_mark_eV": -1.3}}, "states_at_the_fermi_level_per_eV_per_atom": 0.71, "mean_states_per_eV_per_atom_in_ranges_from_the_fermi_level": {"−1.5 to 0 eV": 1.62, "−0.3 to 0 eV": 1.46, "0 to 0.3 eV": 0.55, "0 to 1.5 eV": 0.34}, "shares_at_the_fermi_level_percent": {"Eu 4f": 34, "Ni 3d": 34, "Eu 5d": 12, "Si 3p": 8, "P 3p": 6, "the rest": 6}, "states_at_the_fermi_level_per_eV_per_atom_of_its_element": {"Eu 5d": 0.42, "Eu 4f": 1.21, "Ni 3d": 0.59, "Si 3p": 0.29, "P 3p": 0.21}}, "structure": {"cell": {"a": 3.965, "c": 9.53}, "sites": [["Eu", "2a", 0, 0, 0], ["Ni", "4b", 0, 0.5, 0.246], ["Si", "2a", 0, 0, 0.3688], ["P", "2a", 0, 0, 0.6255]], "relaxed_in": "r²SCAN", "starting_structure": "a calculated one from the Open Quantum Materials Database"}, "ground_state": {"method": "r²SCAN", "program": "our DFT code", "energy_above_hull_meV_per_atom": 8, "magnetic_order": "antiferromagnetic"}, "notes_on_the_results": {"notes": ["Part of Eu 5d lies far down, among the s bands, which pull its lower mark down to −10.2 eV, and can pull its centre too, which comes out at −3.74 eV, so neither is given as a value.", "Within 1.5 eV of the Fermi level the density of states, per eV and atom and averaged over about 0.1 eV, is highest (4.40) at −0.50 eV. It stays above half of that from −0.68 to −0.23 eV. Within 1.5 eV of the Fermi level it is lowest (0.15) at the upper end of that range."]}, "run_times": {"this_property": ["Our DFT code, r²SCAN single point with density of states (10 atoms, 448 k-points, 2,352-point k-mesh for the density of states, spin-polarised): 84 s on 16 vCPUs (AMD EPYC)."]}}